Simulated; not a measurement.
{"formula": "NaCu3TiSe4", "space_group": "P-43m", "property": "refractive index and optical absorption", "method": {"name": "r²SCAN by independent particles, moved to HSE06's gap, without excitons, local fields, phonons or spin–orbit coupling", "program": "dft", "known_error": "In our tests on 54 crystals with direct gaps over 1.2 eV, it missed the refractive index measured below the gap by 3% on average, while Abbe numbers were about a quarter too high, and absorption near the edge was often only half the measured."}, "notes": ["The onsets share the error of HSE06's gap. In our tests on nine compounds of Cu with an early transition metal, HSE06 was usually too wide, by 0.3 eV on average, and in two such oxides of Ag it was within 0.25.", "Coordinates of k are in the reciprocal axes of the conventional cell.", "The remaining notes are on the crystal's structure and ground state.", "r²SCAN puts Cu's and Ag's filled d levels too high, so such a compound's gap is typically 0.6 to 1.1 eV too narrow, and can close."], "caution": "Some of these results are doubtful; see the notes after them.", "structure": {"cell": {"a": 5.859}, "sites": [["Na", "1a", 0, 0, 0], ["Cu", "3c", 0, 0.5, 0.5], ["Ti", "1b", 0.5, 0.5, 0.5], ["Se", "4e", 0.2661, 0.2661, 0.2661]], "relaxed_in": "r²SCAN", "starting_structure": "a calculated one from the Materials Project"}, "values": {"refractive_index_at_long_wavelengths": 2.51, "electronic_permittivity": 6.3, "refractive_index_at_589_nm": 2.77, "abbe_number": null, "onset_of_direct_absorption_at_1_per_μm_eV": 2.86, "onset_above_band_gap_eV": 0.48, "onset_of_direct_absorption_at_10_per_μm_eV": 2.95, "direct_absorption_at_589_nm_per_μm": 0, "efficiency_of_an_ideal_solar_cell_0.5_μm_thick_by_direct_absorption_percent": 5.1}, "ground_state": {"method": "r²SCAN", "program": "dft", "energy_above_hull_meV_per_atom": 0, "magnetic_order": "none"}, "notes_on_the_results": {"notes": ["Every transition is moved up by 0.83 eV, which makes the least direct gap 2.78 eV, as in HSE06. The band gap in HSE06 is 2.38 eV, and without phonons nothing is absorbed between the two.", "The transition across r²SCAN's least direct gap, at a point near k = (0.5, 0.5, 0.23), is forbidden or nearly so: its Kane energy 2|p|²/m is under 0.01 eV. The first transition at that point whose mean Kane energy is 1 eV or more lies 2.28 eV higher.", "Up to 10 eV, the mean ε₂, smoothed by 0.1 eV, has 6 peaks, of which the lowest in energy and the most prominent are 9.0 at 3.5 eV, 8.3 at 4.1 eV, 9.1 at 6.3 eV and 6.9 at 8.8 eV.", "The index rises by 0.2911 from 656 to 486 nm, for an Abbe number of 6.1, which doesn't count, since with phonons the crystal would absorb some of that light across its indirect gap.", "Sunlight (AM1.5G) offers 7.7 mA/cm² above the band gap of 2.38 eV, of which a film 500 nm thick on a mirror, with no reflection at its front, absorbs 2.7 by direct transitions. With only the radiative loss of a perfect absorber with that gap, a film's efficiency would be 5.1%. With so indirect a gap a real film also absorbs with a phonon's help, as silicon does, and could be far more efficient."]}, "run_times": {"this_property": ["HSE06 single point with band energies (9 atoms, 54 k-points, bands at 4 k-points): 38 s on 16 vCPUs (Intel Xeon).", "r²SCAN single point with independent-particle optics (9 atoms, 5×5×5 k-mesh, 115 bands, k·p interpolation between the k-points): 27 s on 4 vCPUs (Intel Xeon).", "r²SCAN single point with independent-particle optics (9 atoms, 5×5×5 k-mesh, 1 k-point for the optics, 21 empty bands): 26 s on 4 vCPUs (Intel Xeon).", "Together these used 14 vCPU-minutes."]}}